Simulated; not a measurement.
{"guest": "Mo", "face": "TaSi₂(10-12)", "about": "Mo in place of Ta, from the face inwards. That bears on whether it gathers at the face of a growing film of TaSi2, or is buried in it. The face was cut from the crystal with a = 4.80, c = 6.59 Å, with Si outermost.", "method": "Plane-wave PAW DFT in VASP 6.6.1, with its usual datasets at 450 eV. rev-vdW-DF2 made the structures, from the proposals of the learned potential PET-MAD. RPBE, BEEF-vdW and r²SCAN+rVV10 are single points on those, with all lengths scaled to each one's own lattice. The face is an ideal one, in a small cell with no other defect, and energies are electronic unless they say otherwise. The slab is Ta24Si52, 10.2 Å thick with its lowest 24 atoms held, in a cell of 1.02 nm² by 23.9 Å. Its k-mesh is 2×2 shifted for structures and 4×3 shifted for energies, which are extrapolated from a Gaussian smearing of 0.2 eV, and have a dipole correction. The slab's runs have no spin, and each state was tested for a magnet from one start in rev-vdW-DF2. As the clean slab relaxed, an atom moved by 0.37 Å from the ideal cut. Against rev-vdW-DF2's, lengths are +0.6% in RPBE, +0.0% in BEEF-vdW, -0.5% in r²SCAN+rVV10. The guest is counted from solid Mo, and the atom that it replaces from solid Ta, which needn't be in equilibrium with this compound.", "search": "One Ta atom was replaced in each of 4 of its planes. At each site, PET-MAD relaxed 32 starts up to 1.5 Å off the site, and DFT the lowest one or two that stayed within 2.4 Å of it and left the other atoms on theirs. Any structure in which whole planes of the film had slid was set aside, even if lower, since these values are for the unfaulted film. The guest may be lower between the atoms, on top of the face, or where a neighbour has filled the site, none of which is sought here, and nor is any barrier.", "known_errors": ["Our check against measurements, mostly quoted ones, had only lone atoms in pure metals, with no halogen and only two on a lattice site. It added the interstitials' zero-point energies. For the deepest H's energy against the enthalpy of solution in the bulk, in 14 cases (H), rev-vdW-DF2 was off by a mean 0.11 eV (24% of their mean size), and by 21% in the changes between them, which met our mark. The first figure is 42% in RPBE, 52% in BEEF-vdW and 23% in r²SCAN+rVV10. For the face's state against the deepest, beside the enthalpy of segregation, in 15 cases (C, S, Si and H), rev-vdW-DF2 was off by a mean 0.29 eV (23% of their mean size), and by 56% in the changes between them, which missed our mark. The first figure is 25% in RPBE, 25% in BEEF-vdW and 30% in r²SCAN+rVV10. Those on a lattice site were off by 0.70 eV (50%) and 0.75 eV (79%), against measurements that we had marked beforehand as weak.", "In random samples, the differences between a case's states and tops moved by a mean 0.01 eV (1% of their mean size) and at most 0.10 eV, in 174 cases, with two more k-points each way in rev-vdW-DF2. Lone atoms' formation energies then moved by a mean 0.01 eV (1% of their mean size) and at most 0.14 eV, in 171 cases. The Bader charges' grid wasn't tested.", "Our DFT code, a second code with its own datasets, differed on the energies between states and tops by a mean 0.02 eV (1% of their mean size) and at most 0.14 eV, in 122 cases, and in r²SCAN+rVV10 by a mean 0.02 eV (1% of their mean size) and at most 0.15 eV, in 122 cases. It didn't repeat the formation energies.", "On lattice sites, a larger slab moved those differences in rev-vdW-DF2 by a mean 0.11 eV (13% of their mean size) and at most 0.53 eV, in 18 cases, and the formation energies by a mean 0.09 eV (5% of their mean size) and at most 0.59 eV, in 20 cases.", "Between the atoms, a larger slab moved those differences in rev-vdW-DF2 by a mean 0.08 eV (4% of their mean size) and at most 0.37 eV, in 9 cases, and the formation energies by a mean 0.05 eV (4% of their mean size) and at most 0.20 eV, in 9 cases.", "With three times the starts, on the same potential, 1 of 119 states and 1 of 15 tops were new or over 0.05 eV lower."], "sites": [{"site_under_the_outermost_atoms_Å": 0.8, "the_guest_lies": "in the site", "formation_energy_eV": {"rev-vdW-DF2": -0.06, "RPBE": -0.08, "BEEF-vdW": -0.11, "r²SCAN+rVV10": -0.05, "range": "0.06 eV, of values near zero", "signs": "agree"}, "energy_over_that_at_4.2_Å_eV": {"rev-vdW-DF2": -0.24, "RPBE": -0.23, "BEEF-vdW": -0.25, "r²SCAN+rVV10": -0.25, "range": "0.02 eV, 8% of their mean size", "signs": "agree"}, "in_rev-vdW-DF2": {"move_off_the_site_Å": 0.11, "height_over_the_clean_face's_outermost_atoms_Å": -0.89, "nearest_neighbours_Å": {"Si": [2.49, 2.51, 2.51, 2.64, 2.64, 2.69, 2.69, 2.74], "Ta": [3.12, 3.23]}, "bader_charge_e": 0.18, "largest_move_of_a_film_atom_Å": 0.11, "it_and_its_neighbours_Å": "Mo 0.00 0.00 -0.89; Si -1.23 -0.75 -2.92; Si 0.35 2.34 -0.08; Si 1.16 -1.99 -1.89; Si -0.10 2.12 -2.46; Si 2.34 -0.88 -0.04; Si -2.38 -0.90 -0.03; Si 2.37 1.16 -1.43; Si -2.42 1.15 -1.43; Ta 1.19 0.29 -3.76; Ta -1.22 -2.98 -1.21"}}, {"site_under_the_outermost_atoms_Å": 1.2, "the_guest_lies": "in the site", "formation_energy_eV": {"rev-vdW-DF2": 0.13, "RPBE": 0.11, "BEEF-vdW": 0.09, "r²SCAN+rVV10": 0.17, "range": "0.08 eV, 64% of their mean size", "signs": "agree"}, "energy_over_that_at_4.2_Å_eV": {"rev-vdW-DF2": -0.05, "RPBE": -0.05, "BEEF-vdW": -0.06, "r²SCAN+rVV10": -0.04, "range": "0.02 eV, of values near zero", "signs": "agree"}, "in_rev-vdW-DF2": {"move_off_the_site_Å": 0.11, "height_over_the_clean_face's_outermost_atoms_Å": -1.32, "nearest_neighbours_Å": {"Si": [2.51, 2.51, 2.63, 2.64, 2.66, 2.66, 2.7, 2.8], "Ta": [3.09]}, "bader_charge_e": 0.2, "largest_move_of_a_film_atom_Å": 0.07, "it_and_its_neighbours_Å": "Mo 0.00 0.00 -1.32; Si 1.30 -0.88 -3.27; Si -1.18 -1.95 -2.36; Si -2.37 0.97 -1.93; Si -1.15 2.00 -0.04; Si -2.28 -1.00 -0.39; Si 2.41 0.97 -1.91; Si 0.02 2.18 -2.91; Si 2.43 -1.03 -0.37; Ta -1.17 0.23 -4.17"}}, {"site_under_the_outermost_atoms_Å": 3.3, "the_guest_lies": "in the site", "formation_energy_eV": {"rev-vdW-DF2": 0.15, "RPBE": 0.12, "BEEF-vdW": 0.11, "r²SCAN+rVV10": 0.16, "range": "0.05 eV, 37% of their mean size", "signs": "agree"}, "energy_over_that_at_4.2_Å_eV": {"rev-vdW-DF2": -0.03, "RPBE": -0.04, "BEEF-vdW": -0.04, "r²SCAN+rVV10": -0.04, "range": "0.01 eV, of values near zero", "signs": "too near zero to tell"}, "in_rev-vdW-DF2": {"move_off_the_site_Å": 0.05, "height_over_the_clean_face's_outermost_atoms_Å": -3.35, "nearest_neighbours_Å": {"Si": [2.56, 2.58, 2.6, 2.62, 2.68, 2.69, 2.73, 2.82, 2.82, 2.85], "Ta": [3.22, 3.23]}, "bader_charge_e": 0.22, "largest_move_of_a_film_atom_Å": 0.1, "it_and_its_neighbours_Å": "Mo 0.00 0.00 -3.35; Si -1.17 -0.77 -5.49; Si 1.19 -1.94 -4.55; Si 0.00 2.40 -2.37; Si 0.03 0.36 -0.75; Si -0.03 2.12 -4.98; Si -2.32 1.10 -4.15; Si 2.33 -1.10 -2.44; Si 2.46 1.10 -4.15; Si -2.43 -1.11 -2.44; Si 0.01 -2.10 -1.42; Ta 1.22 0.25 -6.31; Ta -1.17 -2.98 -3.74"}}, {"site_under_the_outermost_atoms_Å": 4.2, "the_guest_lies": "in the site", "formation_energy_eV": {"rev-vdW-DF2": 0.18, "RPBE": 0.15, "BEEF-vdW": 0.15, "r²SCAN+rVV10": 0.2, "range": "0.05 eV, 29% of their mean size", "signs": "agree"}, "in_rev-vdW-DF2": {"move_off_the_site_Å": 0.02, "height_over_the_clean_face's_outermost_atoms_Å": -4.17, "nearest_neighbours_Å": {"Si": [2.58, 2.59, 2.61, 2.62, 2.72, 2.72, 2.72, 2.79, 2.83, 2.84], "Ta": [3.21]}, "bader_charge_e": 0.22, "largest_move_of_a_film_atom_Å": 0.04, "it_and_its_neighbours_Å": "Mo 0.00 0.00 -4.17; Si 1.16 1.95 -2.94; Si -0.07 -2.46 -4.98; Si 0.06 -0.28 -6.76; Si -1.19 0.73 -1.95; Si -2.32 -1.11 -3.29; Si 2.34 1.09 -5.02; Si 0.04 2.12 -5.88; Si -2.43 1.09 -5.01; Si -0.03 -2.18 -2.37; Si 2.45 -1.11 -3.29; Ta 1.20 -0.25 -1.21"}}], "run_times": ["rev-vdW-DF2 single points on a crystal at several volumes in VASP, 3 runs (1 to 9 atoms): 353 to 716 s each on 16 vCPUs (AMD EPYC).", "RPBE single points on a crystal at several volumes in VASP, 3 runs (1 to 9 atoms): 25 to 119 s each on 16 vCPUs (AMD EPYC).", "BEEF-vdW single points on a crystal at several volumes in VASP, 3 runs (1 to 9 atoms): 386 to 758 s each on 16 vCPUs (AMD EPYC).", "r²SCAN+rVV10 single points on a crystal at several volumes in VASP, 3 runs (1 to 9 atoms): 94 to 454 s each on 16 vCPUs (AMD EPYC).", "a search with the learned potential PET-MAD, 5 runs (76 atoms): 62 to 71 s each on 16 vCPUs (AMD EPYC).", "rev-vdW-DF2 relaxation of a slab in VASP, with the learned potential PET-MAD choosing the steps, 6 runs (76 atoms): 374 to 572 s each on 16 vCPUs (AMD EPYC, Intel Xeon).", "rev-vdW-DF2 single point on a slab in VASP, with Bader's charges by critic2, 5 runs (76 atoms): 489 to 690 s each on 16 vCPUs (AMD EPYC).", "RPBE, BEEF-vdW and r²SCAN+rVV10 single points on a slab in VASP, 5 runs (76 atoms): 1,537 to 2,428 s each on 16 vCPUs (Intel Xeon).", "rev-vdW-DF2 test for spin in VASP, 5 runs (76 atoms): 762 to 1,172 s each on 16 vCPUs (AMD EPYC, Intel Xeon)."]}